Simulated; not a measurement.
{"formula": "C2H10CdCl4N2", "space_group": "P2_1/c", "property": "surface energy and band edges", "of": {"face": "(0 0 1)", "termination": "HCl, with H at 0.21 Å beneath it as cut"}, "method": {"name": "r²SCAN+rVV10 on a slab, with HSE06 for the band edges that are marked so", "program": "dft", "known_error": "In our tests on ten faces, ionisation energies were on average 0.4 eV off in HSE06 and 0.8 in r²SCAN, and up to 1.1 and 1.7 too low (MgO), and seven faces' affinities 0.3 and 0.4 eV off on average, and up to 0.9 and 1.2; the surface energy is untested."}, "notes": ["Layers, chains or molecules can stay where the learned potential left them, with forces under the limit, so the outer atoms' moves are unsure.", "The cut breaks 3.2 Cd–Cl (2.64 Å) bonds per nm², besides 3.2 H–Cl (2.22 Å) contacts, for the two new faces together.", "The slab is bare and stoichiometric. A learned potential (PET-OMat) chose its cut and starting positions, from which r²SCAN+rVV10 relaxed it, with its middle held. A reconstruction may have been missed.", "The remaining notes are on the crystal's structure and ground state.", "The gap in r²SCAN+rVV10 is typically 20 to 30% too narrow, by our tests."], "values": {"surface_energy_J_per_m2": 0.28, "ionisation_energy_eV": 7.13, "electron_affinity_eV": 3.15, "ionisation_energy_hse06_eV": 7.64, "electron_affinity_hse06_eV": 2.9, "gap_at_face_eV": 3.98, "tensile_surface_stress_averaged_over_directions_N_per_m": 0.2, "outer_atoms_move_out_from_slab_middle_A": {"Cl": 0.0, "H": -0.02}}, "structure": {"cell": {"a": 8.602, "b": 7.313, "c": 7.235, "beta": 92.7}, "sites": [["N", "4e", 0.2823, 0.0192, 0.4725], ["H", "4e", 0.1923, 0.55, 0.0321], ["H", "4e", 0.2698, 0.4933, 0.8302], ["H", "4e", 0.2714, 0.1575, 0.5016], ["H", "4e", 0.4392, 0.6979, 0.0125], ["H", "4e", 0.4401, 0.535, 0.1944], ["Cd", "2a", 0, 0, 0], ["C", "4e", 0.4349, 0.5521, 0.0443], ["Cl", "4e", 0.0397, 0.7029, 0.2041], ["Cl", "4e", 0.2967, 0.0498, 0.0296]], "relaxed_in": "r²SCAN+rVV10", "starting_structure": "a measured one from the Crystallography Open Database", "slab": {"atoms": 114, "thickness_A": 21.7, "surface_cell": {"a": 7.31, "b": 8.6, "gamma": 90.0}}}, "ground_state": {"method": "r²SCAN+rVV10", "program": "dft", "energy_above_hull_meV_per_atom": 59, "magnetic_order": "none"}, "run_times": {"this_property": ["The learned potential PET-OMat, first guess at the structure, which DFT may not use (38 atoms): 13 s on 4 vCPUs (AMD EPYC).", "The learned potential PET-OMat, screening and relaxations of candidate slabs, 4 runs: from 3.4 min (at most 128 atoms, 1 face) to 18 min (at most 128 atoms, 12 faces) on 16 vCPUs (AMD EPYC), summing to 34 min.", "r²SCAN+rVV10 relaxation in a fixed cell, 9 runs (cell with vacuum): from 24 s (76 atoms, 6 k-points, 5 steps) to 49 s (114 atoms, 6 k-points, 7 steps) on 16 vCPUs (AMD EPYC), summing to 5.8 min.", "r²SCAN+rVV10 single point, 17 runs: from 6 s (38 atoms, 36 k-points) to 33 s (114 atoms, 9 k-points, cell with vacuum) on 16 vCPUs, summing to 5.0 min.", "r²SCAN+rVV10 single point with band energies, 5 runs: from 6 s (38 atoms, 3×3×3 k-mesh, bands at 1 k-point) to 52 s (114 atoms, 9 k-points, bands at 20 k-points, cell with vacuum) on 16 vCPUs (AMD EPYC), summing to 3.1 min.", "r²SCAN+rVV10 single point with band energies (38 atoms, 12 k-points, bands at 1 k-point): 18 s on 4 vCPUs (Intel Xeon).", "HSE06 single point with band energies (38 atoms, 12 k-points, bands at 2 k-points): 17 s on 16 vCPUs (AMD EPYC).", "HSE06 single point, 4 runs (76 atoms, 4 k-points, cell with vacuum): 45 to 74 s each on 16 vCPUs (AMD EPYC), summing to 3.6 min.", "Together these used 14 vCPU-hours.", "These runs were for 5 cuts of its faces together."]}}